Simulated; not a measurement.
{"formula": "ErAu2", "space_group": "I4/mmm", "property": "relaxed structure and ground state", "method": {"name": "BEEF-vdW", "program": "VASP 6.6.1", "in_general": "The crystal is relaxed with density functional theory in VASP, a plane-wave PAW code, using BEEF-vdW, a nonlocal van der Waals functional that was trained on molecules, solids and surfaces, with spin. DFT starts from a learned potential's guess (PET-MAD or PET-OMat) where that lies near the starting structure, and from the starting structure too where the guess goes far. A few collinear magnetic orders are tried wherever a moment survives, and the relaxation keeps the starting symmetry unless such an order lowers it. All this is at 0 K, for perfectly ordered crystals, without zero-point energy, spin–orbit coupling or a Hubbard U. VASP gives the energies, forces and stresses, and our own optimiser moves the atoms and the cell, with the stress corrected for the finite cutoff.", "caveats": ["Holding 4f in the core can leave false steps in formation energy against La and Lu, which keep it in the valence. We haven't measured them in BEEF-vdW. A frozen 4f shell overstates the lanthanides' contraction. In our r²SCAN tests against measured cells, insulators' volumes were typically 2% too large with Pr or Nd and 1 to 2% too small with Dy to Tm, against 0.5% too large with Y, La or Lu.", "Our PAW files hold the 4f electrons of Er in the core, as those of a trivalent ion, so its 4f moments and levels are left out unless a method treats that shell by name."]}, "notes": ["Er is calculated as trivalent, with its 4f electrons held in the core, so their moment and levels are left out.", "Holding 4f in the core can leave false steps in formation energy against La and Lu, which keep it in the valence. We haven't measured them in BEEF-vdW. A frozen 4f shell overstates the lanthanides' contraction. In our r²SCAN tests against measured cells, insulators' volumes were typically 2% too large with Pr or Nd and 1 to 2% too small with Dy to Tm, against 0.5% too large with Y, La or Lu."], "structure": {"cell": {"a": 3.74, "c": 9.115}, "sites": [["Er", "2a", 0, 0, 0], ["Au", "4e", 0, 0, 0.3365]], "relaxed_in": "BEEF-vdW", "starting_structure": "a measured one from the Crystallography Open Database", "before_relaxation": {"space_group": "I4/mmm", "cell": {"a": 3.662, "c": 8.92}, "sites": [["Er", "2a", 0, 0, 0], ["Au", "4e", 0, 0, 0.333]]}}, "values": {"volume_Å3_per_atom": 21.25, "density_g_per_cm3": 14.62, "formation_energy_eV_per_atom": -0.858, "band_gap_eV": 0.0, "magnetic_order_without_4f_moments": "none"}, "measured": ["Measured at an unlisted temperature: a = 3.662 Å and c = 8.920 Å (Atoji, The Journal of Chemical Physics, 1972; COD 1510393). The relaxed volume is 6.6% larger. In the measured cell, the relaxed fractional coordinates put every atom within 0.04 Å of its measured place."], "notes_on_the_results": {"notes": ["Relaxed ErAu₂: space group I4/mmm, 3 atoms in the primitive cell, 21.25 Å³ per atom, 14.62 g/cm³", "Neighbours: Er has 10 Au (8 at 3.04 and 2 at 3.07 Å). Au has 5 Au (1 at 2.98 and 4 at 3.08 Å) and 5 Er (4 at 3.04 and 1 at 3.07 Å). The shortest Er–Er distance is 3.74 Å.", "Formation energy: −0.858 eV per atom, from hcp Er (space group P6_3/mmc) and fcc Au (space group Fm-3m).", "Magnetism: no moments. No lower state came from starting with parallel spins. Er's 4f moment is left out, since its 4f electrons are held in the core.", "Band gap (BEEF-vdW): none, so it is a metal. The density of states at the Fermi level, averaged over about 0.1 eV, is 0.37 per eV per atom."]}, "run_times": {"this_calculation": ["VASP, BEEF-vdW single point, 3 runs (3 atoms, light settings): from 15 s (75 k-points, spin-polarised) to 30 s (400 k-points, spin-polarised) on 16 vCPUs, summing to 68 s.", "The learned potential PET-OMat, finite-difference Hessian to precondition DFT's relaxation, 2 runs (3 atoms): 8 to 10 s each on 4 vCPUs (Intel Xeon).", "VASP, BEEF-vdW relaxation, 2 runs (3 atoms, 3 steps): 45 s (288 k-points) and 2.4 min (1,600 k-points) on 16 vCPUs (Intel Xeon).", "VASP, BEEF-vdW single point with band energies (3 atoms, 864 k-points, bands at 153 k-points): 42 s on 16 vCPUs (Intel Xeon).", "Together these used 81 vCPU-minutes."]}}